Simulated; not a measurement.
{"formula": "Zr2Cr4Ga3N3", "space_group": "C2/c", "property": "electric field gradients and quadrupole couplings", "method": {"name": "r²SCAN", "program": "dft", "known_error": "In our tests on 74 crystals, none a known magnet or with a U, 83 quadrupole couplings lay typically 10% from the measured ones, but small ones can be far off, and in four salts with nearly degenerate d orbitals Fe's Mössbauer splittings were mostly 1.6 to 3 times too large."}, "notes": ["The gradients are for atoms at rest. Vzz is the tensor's principal value of largest size. A coupling is the size of eQVzz/h, for the isotope's tabulated quadrupole moment Q (Stone, IAEA, INDC(NDS)-0833, 2021). A site's number counts its element's sites in the structure's order.", "The gradients are those of the magnetic state, whose order, uneven filling of the orbitals or slight distortion can give a site a gradient or an asymmetry that the structure's symmetry forbids. Where it makes a site's atoms differ, the largest is given. An NQR line leaves out the hyperfine field of that order, which would split it.", "The remaining notes are on the crystal's structure and ground state.", "r²SCAN can give a metal moments that are too large, or that the real one lacks, and can choose the wrong order."], "caution": "The crystal's structure or ground state is in some doubt; see the notes after the results.", "values": {"sites": {"Zr": {"Vzz_1e21_V_per_m2": -2.92, "asymmetry": 0.12, "isotope": "91Zr", "quadrupole_coupling_size_MHz": 12.4, "highest_NQR_line_MHz": 3.72}, "Cr1": {"Vzz_1e21_V_per_m2": -0.99, "asymmetry": 0.66, "isotope": "53Cr", "quadrupole_coupling_size_MHz": 3.59, "highest_NQR_line_MHz": 1.92}, "Cr2": {"Vzz_1e21_V_per_m2": -1.01, "asymmetry": 0.67, "isotope": "53Cr", "quadrupole_coupling_size_MHz": 3.67, "highest_NQR_line_MHz": 1.97}, "Ga1": {"Vzz_1e21_V_per_m2": -7.18, "asymmetry": 0.04, "Vzz_axis": "at 90° to its shortest bond (to Ga)", "isotope": "69Ga", "quadrupole_coupling_size_MHz": 29.7, "highest_NQR_line_MHz": 14.8}, "Ga2": {"Vzz_1e21_V_per_m2": -7.24, "asymmetry": 0.06, "Vzz_axis": "at 90° to its shortest bond (to Ga)", "isotope": "69Ga", "quadrupole_coupling_size_MHz": 30.0, "highest_NQR_line_MHz": 15.0}, "N1": {"Vzz_1e21_V_per_m2": -1.46, "asymmetry": 0.06, "isotope": "14N", "quadrupole_coupling_size_MHz": 0.722, "highest_NQR_line_MHz": 0.553}, "N2": {"Vzz_1e21_V_per_m2": -0.61, "asymmetry": 0.22, "isotope": "14N", "quadrupole_coupling_size_MHz": 0.299, "highest_NQR_line_MHz": 0.241}}}, "structure": {"cell": {"a": 8.956, "b": 5.182, "c": 13.219, "beta": 103.14}, "sites": [["Zr", "8f", 0.0445, 0.0835, 0.8832], ["Cr", "8f", 0.1086, 0.4168, 0.0777], ["Cr", "8f", 0.2247, 0.4155, 0.4223], ["Ga", "4e", 0, 0.4393, 0.25], ["Ga", "8f", 0.2386, 0.1554, 0.2493], ["N", "4c", 0.25, 0.25, 0], ["N", "8f", 0.0826, 0.2483, 0.5]], "relaxed_in": "r²SCAN", "starting_structure": "a calculated one from the Open Quantum Materials Database"}, "ground_state": {"method": "r²SCAN", "program": "dft", "energy_above_hull_meV_per_atom": 90, "magnetic_order": "antiferromagnetic"}, "notes_on_the_results": {"notes": ["By Löwdin's projections, Ga1's p orbital along the axis of Vzz holds 0.99 electrons, and the two across it 0.77 each on average; Ga2's p orbital along the axis of Vzz holds 1.00 electrons, and the two across it 0.77 each on average. These counts move charge from anions to cations, so they compare only between sites with like neighbours, and to about 0.03 electron. In our tests such counts followed large changes of a gradient, but not always those of about 10%.", "At Zr, Cr1, Cr2, N1 and N2, a coarser mesh of k-points may change the gradient by up to a quarter, or by 0.04 × 10²¹ V/m² where it is small.", "The remaining notes are on the crystal's structure and ground state.", "Against the structure on which the magnetic orders were first compared, the lowest one's relaxation strains the crystal by up to 2.3% and shifts atoms by up to 0.08 Å."]}, "run_times": {"this_property": ["r²SCAN single point with electric field gradients, 2 runs (24 atoms, spin-polarised): 6.7 min (297 k-points) and 15 min (676 k-points) on 16 vCPUs (Intel Xeon).", "r²SCAN single point (24 atoms, 297 k-points, spin-polarised): 7.1 min on 16 vCPUs (Intel Xeon).", "Together these used 7.8 vCPU-hours."]}}